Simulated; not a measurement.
{"formula": "HgMo(SO4)2", "space_group": "R-3", "property": "relaxed structure and formation energy", "method": {"name": "r²SCAN+U (U = 2.7 eV on Mo)", "program": "dft", "known_error": "On oxides and halides with a U in our tests, it missed measured formation enthalpies by 0.03 eV per atom and volumes by 1% on average. Its competing phases and elements may have used any of our builds. Put on one zero, their energies agreed within 0.13 meV per atom in nine of ten, but about one magnetic run in fifty ended in another state."}, "notes": ["The values with spin–orbit coupling rest on a further run, with no atom moved and the spins started along c. All the others leave it out.", "The hull is built from a list of measured and predicted phases of these elements, in the same method. Most of those were relaxed by a learned potential and then loosely by DFT, which in a few left the potential's cell as it was.", "The energies of the metals with a U, and of O₂, F₂ and Cl₂, each have a shift that is fitted to measured formation enthalpies.", "A label such as O1 counts that element's sites, in the structure's order.", "Our list of phases has no other structure of this formula, so none was compared.", "Its gap is called direct or indirect in the zone of the magnetic cell, which is twice as large as the crystal's primitive cell and folds its bands.", "The gap in r²SCAN+U may be too narrow, but a U on Mo or W can also open a gap in a crystal that is really a metal.", "r²SCAN+U can choose the wrong magnetic order, or give one to a crystal that really has none."], "caution": "Some of these results are doubtful; see the notes after them.", "values": {"formation_energy_eV_per_atom": -1.452, "energy_above_hull_meV_per_atom": 25, "band_gap_eV": 0.53, "gap_is_direct": false, "least_direct_gap_eV": 0.83, "density_g_per_cm3": 4.97, "volume_Å3_per_atom": 13.6, "magnetic_order": "antiferromagnetic", "kind_of_order_is_decided_in_this_method": true, "net_moment_μB_per_formula_unit": 0.0, "formation_energy_with_spin_orbit_eV_per_atom": -1.445, "band_gap_with_spin_orbit_eV": 0.53, "dimensions_of_bonding": 3, "is_polar": false, "nearest_neighbours_Å": {"S–O": 1.46, "Mo–O": 2.12, "Hg–O": 2.9}, "neighbours": {"Hg": "12 O (6 at 2.90 and 6 at 3.25 Å)", "Mo": "6 O at 2.12 Å [MoO₆ octahedron]", "S": "4 O (1 at 1.46 and 3 at 1.49 Å)", "O1": "1 S at 1.46 Å and 3 Hg at 2.90 Å", "O2": "1 S at 1.49 Å, 1 Mo at 2.12 Å (S–O–Mo 134°) and 1 Hg at 3.25 Å"}, "shortest_distances_of_other_pairs_Å": {"Hg–S": 3.57}, "lowest_mixture_of_other_formulas": [{"formula": "MoO(SO4)", "space_group": "P-1", "share_of_atoms": 0.583, "formation_energy_eV_per_atom": -1.719, "structure_is_from": "Alexandria"}, {"formula": "Hg2SO4", "space_group": "P2/c", "share_of_atoms": 0.233, "formation_energy_eV_per_atom": -1.135, "structure_is_from": "the Materials Project"}, {"formula": "HgS2O7", "space_group": "P2_1/c", "share_of_atoms": 0.167, "formation_energy_eV_per_atom": -1.258, "structure_is_from": "the Materials Project"}, {"formula": "S", "share_of_atoms": 0.017}], "energy_above_that_mixture_meV_per_atom": 25}, "structure": {"cell": {"a": 4.857, "c": 23.957}, "sites": [["Hg", "3a", 0, 0, 0], ["Mo", "3b", 0, 0, 0.5], ["S", "6c", 0, 0, 0.2413], ["O", "6c", 0, 0, 0.3022], ["O", "18f", 0.0158, 0.2956, 0.2201]], "relaxed_in": "r²SCAN+U (U = 2.7 eV on Mo)", "before_relaxation": {"source": "a calculated one from the Alexandria database", "space_group": "R-3", "cell": {"a": 4.938, "c": 25.225}, "sites": [["Hg", "3a", 0, 0, 0], ["Mo", "3b", 0, 0, 0.5], ["S", "6c", 0, 0, 0.2386], ["O", "6c", 0, 0, 0.2972], ["O", "18f", 0.0218, 0.2954, 0.2186]]}}, "notes_on_the_results": {"notes": ["DFT reaches this structure both by itself and after a learned potential has taken the relaxation's first steps. No distortion of lower symmetry was looked for, except any that an order of spins or orbitals brings, so the crystal may be unstable against one.", "Through its 12 O, Hg shares edges with 6 Hg and 6 S, and corners with 6 Mo. Through its 6 O, Mo shares corners with 6 Hg and 6 S. Through its 4 O, S shares edges with 3 Hg, and corners with 3 Mo.", "The formation energy is relative to solid Hg, Mo's fitted energy, orthorhombic S₈ and O₂'s fitted energy.", "In its magnetic order, a distortion strains the crystal by up to 0.5% and shifts atoms by up to 0.04 Å, which is averaged out in the structure that is given.", "Occupations of the d shells' natural orbitals, out of 1 for each spin, with U = 2.7 eV on Mo: Mo, majority 0.98 × 3, 0.26 × 2 and minority 0.23 × 2, 0.10, 0.07 × 2."]}, "run_times": {"relaxation_and_ground_state": ["The learned potential PET-MAD, first guess at the structure, which DFT may not use (12 atoms): 10 s on 4 vCPUs (AMD EPYC).", "r²SCAN+U single point, 8 runs (12 atoms, spin-polarised): from 13 s (50 k-points) to 26 s (200 k-points, light settings) on 4 vCPUs (Intel Xeon), summing to 2.4 min.", "r²SCAN+U single point, 10 runs (spin-polarised): from 8 s (12 atoms, 256 k-points) to 31 s (24 atoms, 100 k-points, light settings) on 16 vCPUs (Intel Xeon), summing to 2.8 min.", "r²SCAN+U search for the lowest filling of the orbitals, 2 runs (12 atoms, 16 k-points, spin-polarised, light settings): 6 to 53 s each on 4 vCPUs (Intel Xeon).", "r²SCAN+U relaxation, 8 runs (spin-polarised): from 6 s (12 atoms, 108 k-points, 2 steps) to 3.3 min (24 atoms, 128 k-points, 8 steps) on 16 vCPUs, summing to 6.1 min.", "r²SCAN+U single point (12 atoms, 108 k-points, light settings): 13 s on 4 vCPUs (Intel Xeon).", "r²SCAN+U single point with band energies, 4 runs (24 atoms, spin-polarised): from 14 s (36 k-points, bands at 14 k-points) to 64 s (128 k-points, bands at 244 k-points) on 16 vCPUs (Intel Xeon), summing to 2.4 min.", "r²SCAN+U+SOC single point with band energies (24 atoms, 36 k-points, bands at 14 k-points): 54 s on 16 vCPUs (Intel Xeon).", "Together these used 3.5 vCPU-hours."]}}